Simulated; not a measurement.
{"formula": "KCuF3", "space_group": "I4/mcm", "property": "relaxed structure and ground state", "method": {"name": "optB88-vdW", "program": "VASP 6.6.1", "in_general": "The crystal is relaxed with density functional theory in VASP, a plane-wave PAW code, using optB88-vdW, a nonlocal van der Waals functional, with spin. DFT starts from a learned potential's guess (PET-MAD or PET-OMat) where that lies near the starting structure, and from the starting structure too where the guess goes far. A few collinear magnetic orders are tried wherever a moment survives, and the relaxation keeps the starting symmetry unless such an order lowers it. All this is at 0 K, for perfectly ordered crystals, without zero-point energy, spin–orbit coupling or a Hubbard U. VASP gives the energies, forces and stresses, and our own optimiser moves the atoms and the cell, with the stress corrected for the finite cutoff."}, "structure": {"cell": {"a": 5.831, "c": 7.907}, "sites": [["K", "4a", 0, 0, 0.25], ["Cu", "4d", 0, 0.5, 0], ["F", "4b", 0, 0.5, 0.25], ["F", "8h", 0.2335, 0.7335, 0]], "relaxed_in": "optB88-vdW", "starting_structure": "a measured one from the Crystallography Open Database", "before_relaxation": {"space_group": "I4/mcm", "cell": {"a": 5.86, "c": 7.853}, "sites": [["K", "4a", 0, 0, 0.25], ["Cu", "4d", 0, 0.5, 0], ["F", "4b", 0, 0.5, 0.25], ["F", "8h", 0.223, 0.723, 0]]}}, "values": {"volume_Å3_per_atom": 13.44, "density_g_per_cm3": 3.94, "formation_energy_eV_per_atom": -2.304, "band_gap_eV": 0.22, "least_direct_gap_eV": 0.28, "magnetic_order": "antiferromagnetic", "net_spin_moment_μB_per_formula_unit": 0.0, "largest_atomic_spin_moment_μB": 0.59}, "measured": ["Measured at an unlisted temperature: a = 5.860 Å and c = 7.853 Å (Physics and Chemistry of Minerals 23, 141, 1996; COD 9006349). The relaxed volume is 0.3% smaller. In the measured cell, the relaxed fractional coordinates put every atom within 0.09 Å of its measured place."], "notes_on_the_results": {"notes": ["Relaxed KCuF₃: space group I4/mcm, 10 atoms in the primitive cell, 13.44 Å³ per atom, 3.94 g/cm³", "Neighbours: K has 12 F (8 at 2.86 and 4 at 2.92 Å) [KF₁₂ cuboctahedron]. Cu has 6 F (2 at 1.93, 2 at 1.98 and 2 at 2.20 Å) [CuF₆ octahedron, uneven bonds]. F1 has 2 Cu at 1.98 Å (180° apart) and 4 K at 2.92 Å. F2 has 2 Cu at 1.93 and 2.20 Å (180° apart) and 4 K at 2.86 Å. The shortest K–Cu distance is 3.52 Å, K–K 3.95 Å and Cu–Cu 3.95 Å.", "Formation energy: −2.304 eV per atom, from bcc K (space group Im-3m), fcc Cu (space group Fm-3m) and F₂ molecules.", "Magnetism: antiferromagnetic, with no net moment. Spins are opposed in all of the Cu–Cu pairs at 3.95 Å and in none at 4.12 Å. The spins form alternating (001) layers, 4.0 Å apart. The pairs that F bridges at over 140° are Cu–F–Cu at 3.95 Å (180°), all opposed; and Cu–F–Cu at 4.12 Å (180°), all parallel. The moments within atomic spheres, whose radii are about 0.4 of each atom's shortest bond and so grow with it, are Cu ±0.59, F2 ±0.07 μB.", "This is the lowest state found from six collinear starts. On the structure relaxed from parallel spins, rougher runs with fewer k-points give the states these energies in meV per Cu, by the share of Cu–Cu pairs that are opposed: half at 4.04 Å (0.4 μB on Cu), −11.8; this order (1/3 at 4.04 Å), −6.9; 2/3 at 4.04 Å (0.3 μB on Cu), −5.2; parallel, 0. With each relaxed and with the full k-points, this state lies 34 meV per Cu below parallel spins. The order that is lowest in the list was relaxed too, and ended clearly higher. The list leaves out the state without moments, which lies at +9.2.", "This order ends lower than in the list, after a relaxation that strains the crystal by up to 2.2% and shifts atoms by up to 0.13 Å.", "Band gap (optB88-vdW): 0.22 eV, indirect. The least direct gap is 0.28 eV. That is in the zone of the magnetic cell, which is twice as large as the crystal's primitive cell and folds its bands."]}, "run_times": {"this_calculation": ["VASP, optB88-vdW single point, 5 runs (10 atoms, light settings): from 52 s (128 k-points, spin-polarised) to 88 s (75 k-points, spin-polarised) on 16 vCPUs, summing to 5.7 min.", "VASP, optB88-vdW single point, 3 runs (20 atoms, 64 k-points, spin-polarised, light settings): 66 to 98 s each on 32 vCPUs (AMD EPYC), summing to 4.3 min.", "The learned potential PET-OMat, finite-difference Hessian to precondition DFT's relaxation, 9 runs: from 8 s (10 atoms) to 12 s (20 atoms) on 4 vCPUs (AMD EPYC), summing to 94 s.", "VASP, optB88-vdW relaxation, 6 runs (10 atoms): from 4.4 min (144 k-points, 6 steps) to 26 min (7×7×7 k-mesh, spin-polarised, 15 steps) on 16 vCPUs, summing to 69 min.", "VASP, optB88-vdW relaxation, 3 runs (20 atoms, spin-polarised): from 7.4 min (72 k-points, 5 steps) to 20 min (72 k-points, 8 steps) on 32 vCPUs (AMD EPYC), summing to 36 min.", "VASP, optB88-vdW single point with band energies (20 atoms, 192 k-points, bands at 179 k-points, spin-polarised): 42 min on 32 vCPUs (AMD EPYC).", "Together these used 64 vCPU-hours."]}}